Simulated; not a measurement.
{"series": "Ag through openings in monolayer 1T-HfS₂", "what_changes": "the opening", "about": "These values are gathered from the members' own records, and the series may have further members that aren't given here. A pair of members is compared in the methods that have both. The methods disagree on it if two put it in opposite orders, each by more than any stated margin, and it's otherwise too close to tell if one is within that margin. Signs are counted likewise. A percentage is null where the mean size is within the margin. Agreement between methods doesn't show that they're right.", "quantities": [{"quantity": "the barrier for one neutral atom to pass through, from where it lands on the upper face (0 where it falls into the opening; a low one can hide a deep trap, as it leaves out the energy to get away), in eV", "methods_and_checks": ["Plane-wave PAW DFT in our DFT code, on a neutral, free-standing sheet. r²SCAN+rVV10 (in TaS₂ and NbS₂, rev-vdW-DF2) relaxed the minima and paths, which the learned potential PET-MAD-S 1.6 proposed, and the other functionals are single points at its structures. The barriers are unchecked, as we found no measured one for a metal's passage through a known opening. Against related measurements, mostly on supported sheets or bulk crystals, r²SCAN+rVV10 missed two of our marks. Taking a top under the free atom's energy plus 0.3 eV as passable, it gave 4 of 5 reported outcomes (3 of them inferred with DFT's help), but not the only one that was blocked, Au at bilayer silica. For K on graphene it gave a binding 46% (0.46 eV) stronger, and a height just over 7% lower, than those on graphite, against marks of 25% and 7%. It met our marks on 6 bond lengths in graphene's holes (1.2% off on average; 4 are EXAFS fits of N-doped carbon powders) and on adatoms' sites and magnetism (5 of 6 right, but not Co's site). The search can miss a lower path or minimum. A second one, with other random starts and twice the effort, moved 5 of 58 random cases' barriers by over 0.1 eV: one down by 0.4 eV (53%), and four up by 8 to 14%. Another learned potential led DFT to a barrier over 0.1 eV lower in 2 of 27 (by 4 to 5%), and to such a deeper minimum in 1 of 28 (by 7% of its binding). Cells about twice as large moved 10 barriers by 0.05 eV on average (1.5% of their mean, but 45% of the smallest), and their binding energies by up to 7%, though the cases that depend most on the k-mesh weren't among them. In 4 cases VASP, on the same structures, differed by up to 0.02 eV in the barrier (at most 8%) and up to 0.13 eV in the binding energy (29% of that one)."], "members": [{"member": "no defect", "note": "The finer k-mesh moved r²SCAN+rVV10's barrier from 3.03 to 3.38 eV, so it probably depends on the cell's size too. On that mesh the guest leaves a band partly filled, which at this coverage costs an energy that a lone atom wouldn't pay.", "r²SCAN+rVV10": 3.38, "HSE06+rVV10": 3.54, "rev-vdW-DF2": 3.07, "RPBE": 3.36}, {"member": "one S vacancy in the upper face", "r²SCAN+rVV10": 3.2, "HSE06+rVV10": 3.37, "rev-vdW-DF2": 3.14, "RPBE": 3.51}, {"member": "two S vacancies, one in each face and as close as they can be", "r²SCAN+rVV10": 1.56, "HSE06+rVV10": 1.63, "rev-vdW-DF2": 1.52, "RPBE": 1.84}], "agreement": {"margin": 0.1, "all methods": {"on_each_member's_sign": {"agree": 3, "disagree": 0}, "on_each_pair's_order": {"agree": 2, "disagree": 1}}, "HSE06+rVV10 against r²SCAN+rVV10": {"on_each_member's_sign": {"agree": 3, "disagree": 0}, "on_each_pair's_order": {"agree": 3, "disagree": 0}, "mean_difference": 0.133, "mean_absolute_difference_as_percent_of_the_mean_size": 4.9, "mean_absolute_difference_in_changes_between_members_as_percent_of_their_mean_size": 5.5}, "rev-vdW-DF2 against r²SCAN+rVV10": {"on_each_member's_sign": {"agree": 3, "disagree": 0}, "on_each_pair's_order": {"agree": 2, "disagree": 0, "too_close_to_tell": 1}, "mean_difference": -0.137, "mean_absolute_difference_as_percent_of_the_mean_size": 5.0, "mean_absolute_difference_in_changes_between_members_as_percent_of_their_mean_size": 14.8}, "RPBE against r²SCAN+rVV10": {"on_each_member's_sign": {"agree": 3, "disagree": 0}, "on_each_pair's_order": {"agree": 2, "disagree": 1}, "mean_difference": 0.19, "mean_absolute_difference_as_percent_of_the_mean_size": 7.5, "mean_absolute_difference_in_changes_between_members_as_percent_of_their_mean_size": 18.1}}}, {"quantity": "the atom's binding energy in the deepest minimum that was found at the opening with the sheet's atoms in their places, from the free atom (positive where it binds), in eV", "methods_and_checks": ["Plane-wave PAW DFT in our DFT code, on a neutral, free-standing sheet. r²SCAN+rVV10 (in TaS₂ and NbS₂, rev-vdW-DF2) relaxed the minima and paths, which the learned potential PET-MAD-S 1.6 proposed, and the other functionals are single points at its structures. The barriers are unchecked, as we found no measured one for a metal's passage through a known opening. Against related measurements, mostly on supported sheets or bulk crystals, r²SCAN+rVV10 missed two of our marks. Taking a top under the free atom's energy plus 0.3 eV as passable, it gave 4 of 5 reported outcomes (3 of them inferred with DFT's help), but not the only one that was blocked, Au at bilayer silica. For K on graphene it gave a binding 46% (0.46 eV) stronger, and a height just over 7% lower, than those on graphite, against marks of 25% and 7%. It met our marks on 6 bond lengths in graphene's holes (1.2% off on average; 4 are EXAFS fits of N-doped carbon powders) and on adatoms' sites and magnetism (5 of 6 right, but not Co's site). The search can miss a lower path or minimum. A second one, with other random starts and twice the effort, moved 5 of 58 random cases' barriers by over 0.1 eV: one down by 0.4 eV (53%), and four up by 8 to 14%. Another learned potential led DFT to a barrier over 0.1 eV lower in 2 of 27 (by 4 to 5%), and to such a deeper minimum in 1 of 28 (by 7% of its binding). Cells about twice as large moved 10 barriers by 0.05 eV on average (1.5% of their mean, but 45% of the smallest), and their binding energies by up to 7%, though the cases that depend most on the k-mesh weren't among them. In 4 cases VASP, on the same structures, differed by up to 0.02 eV in the barrier (at most 8%) and up to 0.13 eV in the binding energy (29% of that one)."], "members": [{"member": "no defect", "note": "The finer k-mesh moved r²SCAN+rVV10's barrier from 3.03 to 3.38 eV, so it probably depends on the cell's size too. On that mesh the guest leaves a band partly filled, which at this coverage costs an energy that a lone atom wouldn't pay.", "r²SCAN+rVV10": 1.46, "HSE06+rVV10": 1.33, "rev-vdW-DF2": 1.27, "RPBE": 0.69}, {"member": "one S vacancy in the upper face", "r²SCAN+rVV10": 3.26, "HSE06+rVV10": 3.15, "rev-vdW-DF2": 2.89, "RPBE": 2.16}, {"member": "two S vacancies, one in each face and as close as they can be", "r²SCAN+rVV10": 3.13, "HSE06+rVV10": 2.94, "rev-vdW-DF2": 2.93, "RPBE": 2.14}], "agreement": {"margin": 0.1, "all methods": {"on_each_member's_sign": {"agree": 3, "disagree": 0}, "on_each_pair's_order": {"agree": 2, "disagree": 0, "too_close_to_tell": 1}}, "HSE06+rVV10 against r²SCAN+rVV10": {"on_each_member's_sign": {"agree": 3, "disagree": 0}, "on_each_pair's_order": {"agree": 3, "disagree": 0}, "mean_difference": -0.143, "mean_absolute_difference_as_percent_of_the_mean_size": 5.5, "mean_absolute_difference_in_changes_between_members_as_percent_of_their_mean_size": 4.4}, "rev-vdW-DF2 against r²SCAN+rVV10": {"on_each_member's_sign": {"agree": 3, "disagree": 0}, "on_each_pair's_order": {"agree": 2, "disagree": 0, "too_close_to_tell": 1}, "mean_difference": -0.253, "mean_absolute_difference_as_percent_of_the_mean_size": 9.7, "mean_absolute_difference_in_changes_between_members_as_percent_of_their_mean_size": 10.0}, "RPBE against r²SCAN+rVV10": {"on_each_member's_sign": {"agree": 3, "disagree": 0}, "on_each_pair's_order": {"agree": 2, "disagree": 0, "too_close_to_tell": 1}, "mean_difference": -0.953, "mean_absolute_difference_as_percent_of_the_mean_size": 36.4, "mean_absolute_difference_in_changes_between_members_as_percent_of_their_mean_size": 18.3}}}]}